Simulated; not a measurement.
{"material": "amorphous Si₆₇Zr₁₈Al₁₅ oxide", "nominal_atomic_percent": {"Al": 5.13, "O": 65.81, "Si": 22.91, "Zr": 6.15}, "how_its_cells_were_made": "The learned potential PET-MAD-S 1.6 cooled 6 melts of about 101 atoms (starting temperature 3900 to 4200 K) at 85 to 93 K/ps, with its pressure corrected to DFT's, to 45% of their starting temperature, and then to 300 K in a few ps. VASP, in r²SCAN+rVV10 without spin, then relaxed each glass's atoms and volume at 0 K. Springs kept the hot anions from pairing. So fast a quench leaves more disorder than a real glass has, and the composition may really crystallise or unmix.", "cell": "Number 4 of 6. One cell's values scatter about the glass's.", "atoms_in_the_cell": {"Al": 4, "O": 66, "Si": 23, "Zr": 7}, "structure": {"method": "A learned potential's quench, last relaxed in r²SCAN+rVV10 by our DFT code.", "cubic_cell_side_angstrom": 11.339, "positions_angstrom": {"Al": [[2.43, 2.15, 6.76], [0.09, 5.89, 10.72], [10.14, 7.95, 7.83], [10.95, 2.65, 11.01]], "O": [[8.68, 9.53, 3.06], [0.15, 5.64, 3.35], [1.9, 1.37, 5.28], [9.74, 6.18, 10.64], [2.41, 3.0, 9.58], [1.96, 4.91, 5.19], [6.77, 8.44, 1.62], [1.13, 2.65, 0.53], [7.14, 6.65, 9.6], [4.71, 6.89, 1.02], [9.19, 3.01, 4.36], [9.74, 2.79, 0.98], [2.36, 10.43, 4.0], [1.32, 8.01, 2.77], [0.99, 10.17, 6.96], [0.92, 2.5, 7.66], [0.1, 9.7, 0.27], [6.14, 5.02, 7.78], [10.2, 0.23, 7.53], [3.59, 1.85, 0.33], [4.02, 6.55, 5.32], [9.44, 9.09, 6.73], [6.27, 3.28, 5.72], [1.55, 4.96, 7.88], [2.73, 0.61, 7.53], [9.21, 8.52, 0.62], [2.22, 10.96, 1.11], [10.35, 8.71, 9.42], [2.6, 8.65, 0.29], [1.75, 10.63, 9.82], [10.67, 4.68, 5.64], [7.87, 11.05, 7.75], [7.78, 4.47, 2.24], [8.8, 11.15, 5.18], [7.97, 1.97, 10.49], [2.58, 1.79, 2.73], [0.59, 3.13, 3.83], [8.67, 0.79, 2.68], [2.74, 5.89, 2.95], [9.11, 10.67, 10.6], [6.22, 6.4, 3.18], [8.46, 3.9, 6.79], [5.49, 7.45, 7.46], [3.09, 4.54, 0.2], [2.92, 7.18, 7.63], [4.8, 1.53, 4.46], [9.21, 6.5, 8.06], [8.38, 4.35, 9.49], [4.53, 8.48, 3.04], [1.0, 6.14, 0.88], [6.76, 2.64, 8.34], [4.3, 4.16, 4.15], [3.9, 9.09, 6.14], [10.8, 1.42, 9.77], [0.34, 7.31, 7.35], [6.18, 1.94, 2.24], [3.82, 3.06, 6.47], [6.57, 11.05, 3.73], [8.71, 6.94, 2.59], [0.17, 0.77, 3.24], [1.42, 6.63, 9.76], [0.07, 4.13, 9.94], [8.23, 5.43, 4.67], [4.54, 6.25, 9.6], [6.33, 3.7, 11.03], [4.42, 0.06, 2.23]], "Si": [[6.88, 3.76, 7.13], [4.78, 3.0, 5.19], [1.4, 1.65, 3.79], [4.11, 7.57, 6.61], [7.24, 3.26, 9.77], [1.18, 3.69, 8.76], [8.2, 10.93, 3.69], [0.51, 4.63, 4.56], [5.54, 0.82, 3.19], [9.11, 4.27, 5.37], [1.26, 6.44, 2.46], [2.57, 3.07, 11.22], [8.36, 8.38, 1.96], [10.02, 9.35, 10.85], [9.06, 10.62, 6.71], [3.32, 5.42, 4.41], [1.52, 6.58, 8.09], [5.84, 6.38, 8.64], [3.18, 0.89, 1.54], [5.56, 7.54, 2.22], [8.65, 5.98, 9.45], [1.65, 9.92, 11.23], [7.73, 5.79, 3.18]], "Zr": [[7.46, 2.9, 1.14], [2.82, 9.27, 2.53], [8.89, 0.63, 9.21], [2.59, 10.55, 5.98], [0.83, 0.26, 8.35], [3.3, 6.47, 11.09], [10.1, 2.12, 2.88]]}}, "density": {"method": "The volume that VASP's r²SCAN+rVV10 gave after the learned potential's quench.", "known_error": "It was 4% from the measured density (root mean square) in 45 oxide glasses and dense films.", "g_per_cm3": 2.79}, "thermal_conductivity": {"method": "Calculated by the harmonic theory of Allen and Feldman, in r²SCAN+rVV10 without spin, by our plane-wave PAW DFT code. That relaxed the cell's atoms again at its volume, to 0.003 eV/Å, and found its force constants by perturbation theory, at 500 eV and Γ. They were interpolated to 4×4×4 wavevectors, with the long-ranged forces of the Born charges. A mode's diffusivity sums its couplings to the others by the heat flux, and we gave that sum's delta function a Gaussian's standard deviation of 1.4 meV, which is four spacings of the lower half of the modes. The modes have Bose–Einstein statistics, and the structure is frozen at every temperature. Anharmonicity, the long free paths of sound waves, any electrons' heat and a film's interfaces are left out.", "known_error": "It usually reads low, and it failed its check on films. For about 55 bulk oxide glasses at room temperature, it gave a median 0.8 of the measured value, and 0.65 to 1.1 for eight in ten. About a quarter of those were measured as diffusivities, which we multiplied by our own heat capacities. For 19 oxide and nitride films the median was 0.8 too, but that range was 0.5 to 1.6, and it predicted the changes between one laboratory's films no better than assuming none. In–Zn and In–Ga–Zn oxides read 0.45 to 0.75, and no oxide of Hf or Zr could be checked. Other temperatures are nearly unchecked, and the cold values can be much lower still, as Si₃N₄'s was at 100 K.", "cautions": ["Some of these results are doubtful; see the notes after them."], "at_300_k_w_per_m_k": 0.744, "along_x_y_and_z_at_300_k_w_per_m_k": [0.719, 0.71, 0.805], "by_temperature_w_per_m_k": {"100 K": 0.396, "150 K": 0.532, "200 K": 0.625, "250 K": 0.693, "300 K": 0.744, "400 K": 0.816, "500 K": 0.86, "600 K": 0.89}, "notes_on_the_results": {"cautions": ["In this cell, some interpolated modes away from Γ are imaginary, and are left out."]}}, "dielectric_response": {"method": "Perturbation theory in r²SCAN+rVV10 by our DFT code, on a shifted 2×2×2 mesh, with the ions' part from the harmonic modes at Γ. One soft mode can dominate that part in a cell.", "known_error": "These weren't themselves checked against measurements. In 356 oxide cells both constants were a median 2% above those of a method in VASP, whose static constant erred by about 25% against measured oxides. That one was 1.6 to 1.8 times too high for five of nine films with much La or Zr, and only 0.4 to 0.6 of the four highest measured constants, those of Nb₂O₅, SrTa₂O₆, LaLuO₃ and a bismuth borate.", "electronic_dielectric_constant": 2.53, "static_dielectric_constant": 5.71, "mean_born_charges_e": {"Al": 2.67, "O": -1.76, "Si": 3.32, "Zr": 4.2}}, "run_times": ["r²SCAN+rVV10 relaxation, perturbation theory with a field and Allen–Feldman sums in our DFT code (100 atoms): 462 s on 16 vCPUs (AMD EPYC)."]}